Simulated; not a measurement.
{"series": "W through monolayer h-BN with a single B vacancy, under biaxial tension", "what_changes": "the strain", "about": "These values are gathered from the members' own records, and the series may have further members that aren't given here. A pair of members is compared in the methods that have both. The methods disagree on it if two put it in opposite orders, each by more than any stated margin, and it's otherwise too close to tell if one is within that margin. Signs are counted likewise. A percentage is null where the mean size is within the margin. Agreement between methods doesn't show that they're right.", "quantities": [{"quantity": "the barrier for one neutral atom to pass through, from where it lands on the upper face (0 where it falls into the opening; a low one can hide a deep trap, as it leaves out the energy to get away), in eV", "methods_and_checks": ["Plane-wave PAW DFT in our DFT code, on a neutral, free-standing sheet. r²SCAN+rVV10 (in TaS₂ and NbS₂, rev-vdW-DF2) relaxed the minima and paths, which the learned potential PET-MAD-S 1.6 proposed, and the other functionals are single points at its structures. The barriers are unchecked, as we found no measured one for a metal's passage through a known opening. Against related measurements, mostly on supported sheets or bulk crystals, r²SCAN+rVV10 missed two of our marks. Taking a top under the free atom's energy plus 0.3 eV as passable, it gave 4 of 5 reported outcomes (3 of them inferred with DFT's help), but not the only one that was blocked, Au at bilayer silica. For K on graphene it gave a binding 46% (0.46 eV) stronger, and a height just over 7% lower, than those on graphite, against marks of 25% and 7%. It met our marks on 6 bond lengths in graphene's holes (1.2% off on average; 4 are EXAFS fits of N-doped carbon powders) and on adatoms' sites and magnetism (5 of 6 right, but not Co's site). The search can miss a lower path or minimum. A second one, with other random starts and twice the effort, moved 5 of 58 random cases' barriers by over 0.1 eV: one down by 0.4 eV (53%), and four up by 8 to 14%. Another learned potential led DFT to a barrier over 0.1 eV lower in 2 of 27 (by 4 to 5%), and to such a deeper minimum in 1 of 28 (by 7% of its binding). Cells about twice as large moved 10 barriers by 0.05 eV on average (1.5% of their mean, but 45% of the smallest), and their binding energies by up to 7%, though the cases that depend most on the k-mesh weren't among them. In 4 cases VASP, on the same structures, differed by up to 0.02 eV in the barrier (at most 8%) and up to 0.13 eV in the binding energy (29% of that one)."], "members": [{"member": "0%", "note": "In r²SCAN+rVV10 the cell's moment is 3 μB at the upper landing and 1 at the top, so the barrier assumes that the spin changes freely on the way. In r²SCAN+rVV10 the opening holds the atom 10.1 eV more tightly than the perfect sheet does, so getting away costs more than passing.", "r²SCAN+rVV10": 1.48, "HSE06+rVV10": 1.48, "rev-vdW-DF2": 1.24, "RPBE": 1.54}, {"member": "2%", "note": "In r²SCAN+rVV10 the cell's moment is 3 μB at the upper landing and 1 at the top, so the barrier assumes that the spin changes freely on the way. In r²SCAN+rVV10 the opening holds the atom 10.1 eV more tightly than the perfect sheet does, so getting away costs more than passing.", "r²SCAN+rVV10": 1.13, "HSE06+rVV10": 1.13, "rev-vdW-DF2": 0.91, "RPBE": 1.22}, {"member": "4%", "note": "In r²SCAN+rVV10 the cell's moment is 3 μB at the upper landing and 1 at the top, so the barrier assumes that the spin changes freely on the way. In r²SCAN+rVV10 the opening holds the atom 10.3 eV more tightly than the perfect sheet does, so getting away costs more than passing.", "r²SCAN+rVV10": 0.69, "HSE06+rVV10": 0.67, "rev-vdW-DF2": 0.44, "RPBE": 0.79}, {"member": "6%", "note": "In r²SCAN+rVV10 the cell's moment is 3 μB at the upper landing and 1 at the top, so the barrier assumes that the spin changes freely on the way. In r²SCAN+rVV10 the opening holds the atom 10.4 eV more tightly than the perfect sheet does, so getting away costs more than passing.", "r²SCAN+rVV10": 0.34, "HSE06+rVV10": 0.27, "rev-vdW-DF2": 0.15, "RPBE": 0.43}], "agreement": {"margin": 0.1, "all methods": {"on_each_member's_sign": {"agree": 4, "disagree": 0}, "on_each_pair's_order": {"agree": 6, "disagree": 0}}, "HSE06+rVV10 against r²SCAN+rVV10": {"on_each_member's_sign": {"agree": 4, "disagree": 0}, "on_each_pair's_order": {"agree": 6, "disagree": 0}, "mean_difference": -0.0225, "mean_absolute_difference_as_percent_of_the_mean_size": 2.5, "mean_absolute_difference_in_changes_between_members_as_percent_of_their_mean_size": 6.0}, "rev-vdW-DF2 against r²SCAN+rVV10": {"on_each_member's_sign": {"agree": 4, "disagree": 0}, "on_each_pair's_order": {"agree": 6, "disagree": 0}, "mean_difference": -0.225, "mean_absolute_difference_as_percent_of_the_mean_size": 24.7, "mean_absolute_difference_in_changes_between_members_as_percent_of_their_mean_size": 5.2}, "RPBE against r²SCAN+rVV10": {"on_each_member's_sign": {"agree": 4, "disagree": 0}, "on_each_pair's_order": {"agree": 6, "disagree": 0}, "mean_difference": 0.085, "mean_absolute_difference_as_percent_of_the_mean_size": 9.3, "mean_absolute_difference_in_changes_between_members_as_percent_of_their_mean_size": 3.1}}}, {"quantity": "the atom's binding energy in the deepest minimum that was found at the opening with the sheet's atoms in their places, from the free atom (positive where it binds), in eV", "methods_and_checks": ["Plane-wave PAW DFT in our DFT code, on a neutral, free-standing sheet. r²SCAN+rVV10 (in TaS₂ and NbS₂, rev-vdW-DF2) relaxed the minima and paths, which the learned potential PET-MAD-S 1.6 proposed, and the other functionals are single points at its structures. The barriers are unchecked, as we found no measured one for a metal's passage through a known opening. Against related measurements, mostly on supported sheets or bulk crystals, r²SCAN+rVV10 missed two of our marks. Taking a top under the free atom's energy plus 0.3 eV as passable, it gave 4 of 5 reported outcomes (3 of them inferred with DFT's help), but not the only one that was blocked, Au at bilayer silica. For K on graphene it gave a binding 46% (0.46 eV) stronger, and a height just over 7% lower, than those on graphite, against marks of 25% and 7%. It met our marks on 6 bond lengths in graphene's holes (1.2% off on average; 4 are EXAFS fits of N-doped carbon powders) and on adatoms' sites and magnetism (5 of 6 right, but not Co's site). The search can miss a lower path or minimum. A second one, with other random starts and twice the effort, moved 5 of 58 random cases' barriers by over 0.1 eV: one down by 0.4 eV (53%), and four up by 8 to 14%. Another learned potential led DFT to a barrier over 0.1 eV lower in 2 of 27 (by 4 to 5%), and to such a deeper minimum in 1 of 28 (by 7% of its binding). Cells about twice as large moved 10 barriers by 0.05 eV on average (1.5% of their mean, but 45% of the smallest), and their binding energies by up to 7%, though the cases that depend most on the k-mesh weren't among them. In 4 cases VASP, on the same structures, differed by up to 0.02 eV in the barrier (at most 8%) and up to 0.13 eV in the binding energy (29% of that one)."], "members": [{"member": "0%", "r²SCAN+rVV10": 10.47, "HSE06+rVV10": 10.74, "rev-vdW-DF2": 10.79, "RPBE": 9.85}, {"member": "2%", "r²SCAN+rVV10": 10.51, "HSE06+rVV10": 10.79, "rev-vdW-DF2": 10.83, "RPBE": 9.72}, {"member": "4%", "r²SCAN+rVV10": 10.71, "HSE06+rVV10": 10.97, "rev-vdW-DF2": 11.06, "RPBE": 9.89}, {"member": "6%", "r²SCAN+rVV10": 10.92, "HSE06+rVV10": 11.15, "rev-vdW-DF2": 11.28, "RPBE": 10.08}], "agreement": {"margin": 0.1, "all methods": {"on_each_member's_sign": {"agree": 4, "disagree": 0}, "on_each_pair's_order": {"agree": 4, "disagree": 0, "too_close_to_tell": 2}}, "HSE06+rVV10 against r²SCAN+rVV10": {"on_each_member's_sign": {"agree": 4, "disagree": 0}, "on_each_pair's_order": {"agree": 5, "disagree": 0, "too_close_to_tell": 1}, "mean_difference": 0.26, "mean_absolute_difference_as_percent_of_the_mean_size": 2.4, "mean_absolute_difference_in_changes_between_members_as_percent_of_their_mean_size": 10.3}, "rev-vdW-DF2 against r²SCAN+rVV10": {"on_each_member's_sign": {"agree": 4, "disagree": 0}, "on_each_pair's_order": {"agree": 5, "disagree": 0, "too_close_to_tell": 1}, "mean_difference": 0.337, "mean_absolute_difference_as_percent_of_the_mean_size": 3.2, "mean_absolute_difference_in_changes_between_members_as_percent_of_their_mean_size": 9.7}, "RPBE against r²SCAN+rVV10": {"on_each_member's_sign": {"agree": 4, "disagree": 0}, "on_each_pair's_order": {"agree": 4, "disagree": 0, "too_close_to_tell": 2}, "mean_difference": -0.768, "mean_absolute_difference_as_percent_of_the_mean_size": 7.2, "mean_absolute_difference_in_changes_between_members_as_percent_of_their_mean_size": 44.5}}}]}